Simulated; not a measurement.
{"formula": "Bi2O3", "space_group": "P2_1/c", "property": "Seebeck coefficient against doping and temperature", "of": {"carriers": "electrons"}, "method": {"name": "Boltzmann equation at a constant relaxation time, on HSE06's bands with spin–orbit coupling, as our own script fitted them to its levels and r²SCAN's", "program": "The DFT code and BoltzTraP2 26.3.1", "known_error": "In our only tests with gaps over 1 eV in r²SCAN, on three oxides and TiCoSb, whose gaps reach 2.2 eV, it fell short of all 14 measured coefficients, typically by a third. Our checks add no k-points between the lines that a note describes, so a value can occasionally be off by several times what they show, above all where many bands cross near an edge, as in a supercell."}, "notes": ["Each mass is that of one parabolic band with as many electrons and the same conductivity or Seebeck coefficient.", "The values without an axis are for grains of all orientations side by side. In so low a symmetry the axes are the conductivity's principal ones, which are found anew at each doping and temperature.", "While one sign of carrier conducts, the coefficient depends on how the relaxation time changes with energy, and not on its length. The second set of values has scattering in proportion to the density of states, which in doped crystals missed measurements by more, nearly always falling short, and sometimes had the wrong sign.", "The highest power factor is sought among the dopings of 10¹⁷ to 10²¹ per cm³ that give the coefficient the carriers' own sign, and leave the Fermi level within 0.5 eV of the gap.", "Doping only moves the Fermi level in the static crystal's bands, which is crude at 10²¹ per cm³. Phonon drag and polarons are left out, and whether the crystal can be so doped or so heated isn't calculated.", "The remaining notes are on the crystal's structure and ground state.", "With spin–orbit coupling a gap in r²SCAN is usually too narrow, so it needn't be nearer the real one than the gap without."], "caution": "The crystal's structure or ground state is in some doubt; see the notes after the results.", "structure": {"cell": {"a": 9.309, "b": 7.342, "c": 10.114, "beta": 102.54}, "sites": [["Bi", "4e", 0.073, 0.1275, 0.1643], ["Bi", "4e", 0.2103, 0.5943, 0.0732], ["Bi", "4e", 0.2909, 0.1152, 0.9335], ["Bi", "4e", 0.4149, 0.5958, 0.8189], ["O", "4e", 0.0712, 0.1324, 0.825], ["O", "4e", 0.2163, 0.5614, 0.5748], ["O", "4e", 0.2217, 0.0466, 0.3434], ["O", "4e", 0.2683, 0.1966, 0.6136], ["O", "4e", 0.3068, 0.6419, 0.2838], ["O", "4e", 0.4187, 0.6481, 0.0304]], "relaxed_in": "r²SCAN", "starting_structure": "a calculated one from the Materials Project"}, "values": {"net_doping_per_cm3": [1e+18, 1e+19, 1e+20, 1e+21], "seebeck_coefficient_microvolt_per_K": {"300 K": [-626, -428, -236, -71], "600 K": [-702, -503, -306, -116], "900 K": [-736, -538, -339, -143]}, "seebeck_coefficient_with_scattering_by_density_of_states_microvolt_per_K": {"300 K": [-571, -373, -185, -57], "600 K": [-668, -470, -276, -105], "900 K": [-715, -517, -320, -132]}, "seebeck_coefficient_by_axis_microvolt_per_K": {"best conducting": {"300 K": [-620, -423, -230, -64], "600 K": [-691, -493, -295, -101], "900 K": [-722, -524, -326, -127]}, "second": {"300 K": [-609, -412, -263, -77], "600 K": [-718, -519, -321, -126], "900 K": [-748, -550, -351, -152]}, "third": {"300 K": [-657, -459, -221, -83], "600 K": [-707, -509, -313, -136], "900 K": [-750, -551, -354, -161]}}, "conductivity_over_relaxation_time_1e18_per_ohm_m_s": {"300 K": [0.013, 0.13, 1.3, 9.9], "600 K": [0.011, 0.11, 1.0, 8.8], "900 K": [0.0089, 0.089, 0.88, 7.7]}, "conductivity_over_relaxation_time_by_axis_1e18_per_ohm_m_s": {"best conducting": {"300 K": [0.022, 0.22, 2.1, 15], "600 K": [0.016, 0.16, 1.6, 13], "900 K": [0.013, 0.13, 1.3, 11]}, "second": {"300 K": [0.0093, 0.092, 0.9, 8.4], "600 K": [0.0084, 0.084, 0.83, 7.6], "900 K": [0.0075, 0.075, 0.75, 6.9]}, "third": {"300 K": [0.0089, 0.089, 0.85, 5.9], "600 K": [0.0069, 0.069, 0.68, 5.9], "900 K": [0.0061, 0.061, 0.6, 5.6]}}, "fermi_level_above_the_conduction_band_bottom_eV": {"300 K": [-0.13, -0.07, 0.0, 0.1], "600 K": [-0.31, -0.19, -0.07, 0.09], "900 K": [-0.51, -0.33, -0.15, 0.06]}, "conductivity_mass_in_electron_masses": {"300 K": [2.1, 2.1, 2.2, 2.8], "600 K": [2.7, 2.7, 2.7, 3.2], "900 K": [3.2, 3.2, 3.2, 3.7]}, "seebeck_mass_in_electron_masses": {"300 K": [2.8, 2.8, 2.8, 2.5], "600 K": [2.5, 2.5, 2.5, 2.2], "900 K": [2.2, 2.2, 2.2, 1.9]}, "highest_power_factor_over_relaxation_time_1e10_W_per_m_K2_s": {"300 K": 8.4, "600 K": 14, "900 K": 17}, "doping_at_that_power_factor_per_cm3": {"300 K": 3e+20, "600 K": 5e+20, "900 K": 6e+20}, "seebeck_coefficient_at_that_power_factor_microvolt_per_K": {"300 K": -162, "600 K": -178, "900 K": -185}, "gap_of_these_bands_eV": 3.1}, "ground_state": {"method": "r²SCAN", "program": "dft", "energy_above_hull_meV_per_atom": 10, "magnetic_order": "none"}, "notes_on_the_results": {"notes": ["The bands are r²SCAN's, corrected by a fit to HSE06's own levels at 35 k-points. Near the edges the fit misses a point that is left out of it by about 2 meV, on average.", "The bands have a gap of 3.10 eV, against a gap of 2.51 eV in r²SCAN with spin–orbit coupling.", "Within 0.3 eV of their bottom, the conduction bands have minima at the zone-boundary point k = (0.5, 0, 0) (one valley) and at the zone-boundary point k = (0.5, 0.5, −0.5) (one valley, 0.18 eV higher). Here k is in the reciprocal axes of the conventional cell. Valleys with a barrier of under 15 meV between them count as one. Where two bands cross, the interpolation can make the crossing look like a valley.", "The sums count the calculated bands' states within 1.2 eV of the band edges, with BoltzTraP2's limit on the Fermi function's argument (fd._FD_XMAX) set to 60. For the second set, our script finds the mean squared velocity at each energy in bins of 0.005 meV, on up to eight randomly shifted k-meshes.", "BoltzTraP2 interpolated the bands from 770 k-points that symmetry leaves distinct, and misses further points near the edges by about 1 meV. The crystal's lattice planes lie up to 9.9 Å apart, so each k-point near a band edge was put on a line of 16 across the zone, at right angles to those planes. As a check, the sums were repeated with lines of half as many, and with a Fourier series that is smoother from one line to the next, each time with other random shifts. That changes the given tables of Seebeck coefficients and conductivities by 2% or less, with a coefficient's size taken as at least 86 μV/K and at most 500.", "The remaining notes are on the crystal's structure and ground state.", "The crystal lies 10 meV per atom above another structure of this formula, a measured one (COD 1526458) in space group P2_1/c too but with its atoms arranged differently.", "The ground state's band edges weren't searched for again with spin–orbit coupling, so its gap with that may be too wide.", "Without spin–orbit coupling, a wide gap in r²SCAN of an oxide of Bi is typically within about 10% of the measured edge of absorption."]}, "run_times": {"this_property": ["r²SCAN+SOC single point with band energies, 8 runs (40 atoms, 18 k-points): from 63 s (bands at 7 k-points) to 4.0 min (bands at 32 k-points) on 16 vCPUs, summing to 16 min.", "Gaussian-process model of a hybrid's correction to the bands, 3 runs: 1 to 3 s each on 4 vCPUs (AMD EPYC), summing to 6 s.", "HSE06+SOC single point with band energies, 5 runs (40 atoms, 8 k-points, bands at 6 k-points, light settings): 18 to 25 min each on 8 vCPUs (Intel Xeon), summing to 1.9 h.", "r²SCAN+SOC single point with band energies, 15 runs (40 atoms, 18 k-points): from 1.8 min to 6.2 min (both of those: bands at 41 k-points) on 16 vCPUs (Intel Xeon), summing to 47 min.", "BoltzTraP2, band interpolation and Boltzmann transport, 3 runs (40 atoms, 23 bands): from 18 s (770 irreducible k-points) to 22 s (390 irreducible k-points) on 4 vCPUs (AMD EPYC), summing to 62 s.", "BoltzTraP2, band interpolation and search for valleys (40 atoms, 23 bands, 162 irreducible k-points): 3 s on 4 vCPUs (AMD EPYC).", "Together these used 32 vCPU-hours."]}}